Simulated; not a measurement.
{"step": "CH2C(O)CHC(CH)O* → CHC(O)CHC(CH)O* + H*", "face": "Ir(100)", "about": "Part of a network of reactions for the thermal atomic layer deposition of Ir on itself. The slab was cut from the crystal at rev-vdW-DF2's lattice (a = 3.859 Å), and is 7.7 Å thick, with its lowest 60% of atoms held. In rev-vdW-DF2 its surface energy is 22% above that of the lowest face that was tried, (111). In rev-vdW-DF2's tests of this slab with Cl, CO and an adatom, a finer k-mesh than the energies' moved an energy of adsorption by up to 0.009 eV (0.5%), a wider cell (where the site was the same) by 0.02 eV (0.9%), and more held layers by 0.06 eV (3.3%), where the percentages are of those energies' mean size. This face is as it was cut. A real clean Ir(100) takes on a denser, nearly hexagonal top layer, which many adsorbates undo, and which wasn't calculated.", "method": "Plane-wave PAW DFT in our DFT code. rev-vdW-DF2 made the structures and vibrations, from starts that learned potentials proposed, and r²SCAN+rVV10, optB88-vdW and RPBE are single points on those structures. optB88-vdW is close kin to rev-vdW-DF2, so their agreement shows little, and RPBE has no dispersion, so it binds large fragments too weakly. A star marks what is adsorbed. Each fragment is alone in its cell on a clean face, where a film that grows is crowded and rough. Energies are electronic, with no zero-point energy unless they say so. The slab is Ir80, with its lowest 48 atoms held, in a cell of 1.19 nm² by 25 Å, with a dipole correction. Its k-mesh is 2×2 shifted for structures and 3×3 shifted for energies, which are extrapolated from a Gaussian smearing of 0.2 eV. Each energy had a search for lower electronic states. rev-vdW-DF2's also tested for a magnet, and the other methods have spin only where it found one. Wavenumbers are with the slab held still, so by the reduced mass the stretch of a bond to one of its atoms is too low, by up to about half where that atom is much the lighter. Reactants and products are each at their lowest found, and apart, from runs that aren't among those timed here. Atoms count as bonded within 1.22 times the sum of their covalent radii plus 0.1 Å, and hollows of different stacking aren't told apart.", "search": "The learned potential PET-MAD began 18 scans and 40 guesses with the bonds half made, and refined the lowest, which it also tried at 24 other places. Another learned potential climbed from 32 copies of the lowest tops. DFT tried 2 of the lowest paths, and a lower one may exist. Moves between sites and conformers are taken to be faster than the step. One calculator jumped between all these structures, which is the likely cause of any warning on its trajectory's energy.", "known_errors": ["Against 15 barriers of small molecules on Ru, Rh, Ir and NiAl, derived from measurements (three are those of functionals that match molecular beams, one of them RPBE), the mean absolute error was 0.41 eV (46% of the mean size) in rev-vdW-DF2, 0.50 (55%) in r²SCAN+rVV10, 0.35 (39%) in optB88-vdW and 0.16 (18%) in RPBE. On average rev-vdW-DF2 put the 7 from the gas 0.56 eV (77%) too low, the 5 splittings on the surface 0.29 eV (31%) too low and the 3 recombinations 0.28 eV (22%) too high. In rev-vdW-DF2, 29 differences between them of over 0.2 eV (0.87 on average) were 58% off, and 86% had the right sign. So rev-vdW-DF2 missed our pass mark (0.2 eV and 25%, with differences under 50% off and 85% right in sign). RPBE met it. Trends between faces are barely tested. No measured case had a halogen, a precursor or a large ligand, or was on Mo or a silicide.", "A random 162 steps were searched again on PET-MAD alone, about three times as hard and from another seed. In rev-vdW-DF2 its top was over 0.1 eV lower (about 14% of a typical barrier) in 24, and that much higher in 11. Only 10 of the lower ones were converged saddles that lead to the products, and those were at most 0.5 eV lower.", "As a test of the program alone, VASP made r²SCAN+rVV10 single points on the same structures for 1099 steps of smaller fragments without spin. Its barriers differed from our DFT code's by a mean 0.004 eV (0.6% of their mean size), and by at most 0.03."], "outcome": "The top is a saddle that was converged on DFT's forces, with a negative curvature along its mode. DFT relaxations from its two sides gave the structures before and after it. Those could stop at 0.05 eV/Å, so either may be a shelf and no true minimum.", "top_above_the_reactants_eV": {"rev-vdW-DF2": 0.56, "r²SCAN+rVV10": 0.59, "optB88-vdW": 0.66, "RPBE": 0.55, "range": "0.11 eV, 19% of their mean size (0.10 eV without RPBE)"}, "reaction_energy_eV": {"rev-vdW-DF2": -0.12, "r²SCAN+rVV10": -0.15, "optB88-vdW": -0.04, "RPBE": -0.14, "range": "0.11 eV, 98% of their mean size (0.11 eV without RPBE)", "signs": "agree"}, "rates": {"about": "By transition-state theory, at kT/h over the highest in free energy of the top and the two sides, with no tunnelling, diffusion or count of equivalent paths. Where two fragments meet, a constant is per site, and is to be multiplied by both coverages. The adsorbate's atoms vibrate harmonically on a rigid slab, with imaginary modes and those under 50 cm⁻¹ raised to that, which understates the entropy of what is loosely bound.", "°C": [200, 300, 400], "forward": {"rev-vdW-DF2_zero_point_change_to_the_top_eV": -0.15, "rev-vdW-DF2_prefactor_over_the_top_at_300_°C_per_s": "7.5e+12", "log10_rate_constant_per_s": {"rev-vdW-DF2": [8.4, 9.2, 9.8], "r²SCAN+rVV10": [8.1, 9.0, 9.6], "optB88-vdW": [7.4, 8.4, 9.1], "RPBE": [8.6, 9.4, 9.9], "range": [1.2, 1.0, 0.8], "range_without_RPBE": [1.0, 0.8, 0.7]}}, "backward": {"rev-vdW-DF2_zero_point_change_to_the_top_eV": 0.01, "rev-vdW-DF2_prefactor_over_the_top_at_300_°C_per_s": "8.6e+12", "log10_rate_constant_per_s": {"rev-vdW-DF2": [5.5, 6.8, 7.8], "r²SCAN+rVV10": [5.0, 6.4, 7.4], "optB88-vdW": [5.4, 6.8, 7.7], "RPBE": [5.5, 6.8, 7.8], "range": [0.5, 0.4, 0.4], "range_without_RPBE": [0.5, 0.4, 0.4]}}}, "in_rev-vdW-DF2": {"apart": {"CH2C(O)CHC(CH)O*": "C to 2 Ir; C to 1 Ir (×3); O to 1 Ir; O to 2 Ir", "CHC(O)CHC(CH)O*": "C to 2 Ir (×2); C to 1 Ir (×3); O to 1 Ir (×2)", "H*": "H to 2 Ir"}, "along_the_path": {"before": {"eV_against_the_top_on_the_structures_mesh": -0.09, "parting_C8–H10_Å": 1.19, "bonded": "C to 2 Ir (×2); C to 1 Ir (×3); O to 1 Ir (×2); H to 1 Ir"}, "top": {"eV_against_the_top_on_the_structures_mesh": 0.0, "parting_C8–H10_Å": 1.48, "bonded": "C to 2 Ir (×2); C to 1 Ir (×3); O to 1 Ir (×2); H to 1 Ir"}, "after": {"eV_against_the_top_on_the_structures_mesh": -0.71, "parting_C8–H10_Å": 2.8, "bonded": "C to 2 Ir (×2); C to 1 Ir (×3); O to 1 Ir (×2); H to 2 Ir"}}, "at_the_top": {"bonds_to_the_slab_Å": {"C1–Ir(s)": [2.05, 2.08], "C3–Ir(s)": [2.47], "O4–Ir(s)": [2.08], "C5–Ir(s)": [2.14], "C7–Ir(s)": [2.44], "C8–Ir(s)": [2.08, 2.17], "H10–Ir(s)": [1.66], "O11–Ir(s)": [2.09]}, "own_bonds_Å": {"C1–C3": 1.5, "C3–O4": 1.32, "C3–C5": 1.46, "C5–C7": 1.46, "C7–C8": 1.5, "C7–O11": 1.32}, "bader_charge_e": -0.99, "bader_charges_e": {"C1": -0.24, "C3": 0.65, "O4": -1.0, "C5": -0.11, "C7": 0.66, "C8": -0.22, "O11": -1.01}, "work_function_eV": {"clean": 5.81, "with_it": 5.28}, "d_band_centre_of_the_bonded_atoms_when_clean_eV": -2.02, "largest_move_of_a_slab_atom_Å": 0.18, "wavenumbers_cm-1": "748i 154 176 240 324 333 343 423 435 461 490 503 537 602 625 642 680 780 811 853 857 980 1087 1112 1154 1202 1215 1255 1318 1936 2954 2956 3076", "structure_Å": "C1 0.00 0.00 1.60; H2 -0.06 -0.66 2.48; C3 0.12 1.45 1.94; O4 -0.98 2.15 2.14; C5 1.41 2.10 2.19; H6 1.41 3.05 2.72; C7 2.70 1.45 1.95; C8 2.80 -0.02 1.67; H9 2.63 -0.65 2.56; H10 4.25 -0.30 1.76; O11 3.81 2.14 2.13; Ir(s) -1.26 -0.45 0.05; Ir(s) 1.43 -0.48 0.17; Ir(s) 1.45 2.35 0.06; Ir(s) -1.34 2.36 0.10; Ir(s) 4.24 -0.49 0.11; Ir(s) 4.22 2.37 0.09"}}, "run_times": ["a search for a fragment's poses with the learned potential PET-MAD (91 atoms): 862 s on 16 vCPUs (Intel Xeon).", "a search for a step's saddles with the learned potential PET-MAD (91 atoms): 774 s on 16 vCPUs (Intel Xeon).", "rev-vdW-DF2 search for a saddle and its ends in our DFT code, with the learned potential PET-MAD choosing the steps (91 atoms): 599 s on 16 vCPUs (AMD EPYC).", "rev-vdW-DF2 relaxation of a slab in our DFT code (80 atoms): 58 s on 16 vCPUs (Intel Xeon).", "rev-vdW-DF2 single point on a slab in our DFT code, with a search for lower electronic states, 3 runs (80 to 91 atoms): 29 to 877 s each on 16 vCPUs (AMD EPYC, Intel Xeon).", "r²SCAN+rVV10 single point on a slab in our DFT code, with a search for lower electronic states, 2 runs (80 to 91 atoms): 193 to 505 s each on 16 vCPUs (AMD EPYC, Intel Xeon).", "optB88-vdW single point on a slab in our DFT code, with a search for lower electronic states, 2 runs (80 to 91 atoms): 49 to 86 s each on 16 vCPUs (AMD EPYC).", "RPBE single point on a slab in our DFT code, with a search for lower electronic states, 2 runs (80 to 91 atoms): 56 to 186 s each on 16 vCPUs (AMD EPYC, Intel Xeon).", "searches for saddles and their ends with a learned potential, and not DFT (91 atoms): 15 s on one shared H100.", "rev-vdW-DF2 force constants of an adsorbate by finite differences in our DFT code, 2 runs (91 atoms): 859 to 1,041 s each on 16 vCPUs (AMD EPYC)."]}